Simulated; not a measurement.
{"formula": "Hf3Co2Zn3", "space_group": "P-62m", "property": "relaxed structure and formation energy", "method": {"name": "r²SCAN", "program": "dft", "known_error": "On magnetic metals in our tests, it missed measured formation enthalpies by 0.08 eV per atom and volumes by 2% on average. Its competing phases and elements may have used any of our builds. Put on one zero, their energies agreed within 0.13 meV per atom in nine of ten, but about one magnetic run in fifty ended in another state."}, "notes": ["A learned potential took the relaxation's first steps, and DFT finished it. No distortion of lower symmetry was looked for, except any that an order of spins or orbitals brings, so the crystal may be unstable against one.", "The values with spin–orbit coupling rest on a further run, with no atom moved and the spins started along c. All the others leave it out.", "The hull is built from a list of measured and predicted phases of these elements, in the same method. Most of those were relaxed by a learned potential and then loosely by DFT, which in a few left the potential's cell as it was.", "In our tests the cohesive energies of 22 transition metals missed by 0.4 eV per atom on average, and a compound carries its elements' errors in proportion.", "The states at the Fermi level are averaged over about 0.1 eV.", "The formation energy is relative to hcp Hf, ferromagnetic fcc Co (lower in r²SCAN than its usual form) and hcp Zn.", "Our list of phases has no other structure of this formula, so none was compared.", "r²SCAN puts the magnetic metals Cr, Fe and Co too low in energy beside many of their compounds, so one that has been made can seem unstable, most of all where that element is among its competing phases. In our tests, the formation energies of CoSb, Co₂P, Zr₂Co, HfCo₂, FeGe, FeSi and Cr₃Si lay about 0.1 to 0.2 eV per atom above measured ones, but those of Pt's alloys with Cr or Fe (CrPt₃, FePt, FePt₃ and Fe₃Pt) lay about as far below.", "r²SCAN can give a metal moments that are too large, or that the real one lacks, and can choose the wrong order."], "structure": {"cell": {"a": 6.844, "c": 3.185}, "sites": [["Hf", "3f", 0.4229, 0, 0], ["Co", "2d", "1/3", "2/3", 0.5], ["Zn", "3g", 0.7733, 0, 0.5]], "relaxed_in": "r²SCAN", "before_relaxation": {"source": "a calculated one from the Alexandria database", "space_group": "P-62m", "cell": {"a": 6.808, "c": 3.266}, "sites": [["Hf", "3f", 0.424, 0, 0], ["Co", "2d", "1/3", "2/3", 0.5], ["Zn", "3g", 0.7731, 0, 0.5]]}}, "values": {"formation_energy_eV_per_atom": -0.273, "energy_above_hull_meV_per_atom": 55, "cohesive_energy_eV_per_atom": 4.39, "band_gap_eV": 0.0, "states_at_fermi_level_per_eV_per_atom": 0.62, "unenhanced_sommerfeld_coefficient_mJ_per_K2_per_mol_of_atoms": 1.47, "density_g_per_cm3": 10.92, "volume_Å3_per_atom": 16.15, "magnetic_order": "antiferromagnetic", "kind_of_order_is_decided_in_this_method": true, "net_moment_μB_per_formula_unit": 0.0, "formation_energy_with_spin_orbit_eV_per_atom": -0.277, "band_gap_with_spin_orbit_eV": 0.0, "states_at_fermi_level_with_spin_orbit_per_eV_per_atom": 0.62, "dimensions_of_bonding": 3, "is_polar": false, "nearest_neighbours_Å": {"Hf–Co": 2.59, "Zn–Zn": 2.69}, "neighbours": {"Hf": "4 Co at 2.59 Å, 6 Zn (2 at 2.88 and 4 at 2.97 Å) and 2 Hf at 3.19 Å", "Co": "6 Hf at 2.59 Å and 3 Zn at 2.72 Å", "Zn": "4 Zn (2 at 2.69 and 2 at 3.19 Å), 2 Co at 2.72 Å and 6 Hf (2 at 2.88 and 4 at 2.97 Å)"}, "shortest_distances_of_other_pairs_Å": {"Co–Co": 3.19}, "lowest_mixture_of_other_formulas": [{"formula": "HfCo", "space_group": "Pm-3m", "share_of_atoms": 0.5, "formation_energy_eV_per_atom": -0.412, "structure_is_from": "the Materials Project"}, {"formula": "Hf6Zn23", "space_group": "Fm-3m", "share_of_atoms": 0.33, "formation_energy_eV_per_atom": -0.219, "structure_is_from": "Alexandria"}, {"formula": "HfZn2", "space_group": "Fd-3m", "share_of_atoms": 0.171, "formation_energy_eV_per_atom": -0.288, "structure_is_from": "the Materials Project"}], "energy_above_that_mixture_meV_per_atom": 55}, "notes_on_the_results": {"notes": ["The relaxed crystal is itself among the listed phases, one from Alexandria."]}, "run_times": {"relaxation_and_ground_state": ["The learned potential PET-OMat, first guess at the structure, which DFT may not use (8 atoms): 8 s on 4 vCPUs (AMD EPYC).", "r²SCAN single point, 7 runs: from 15 s (8 atoms, 112 k-points, spin-polarised) to 2.5 min (16 atoms, 6×6×6 k-mesh, spin-polarised, light settings) on 4 vCPUs (AMD EPYC), summing to 6.1 min.", "r²SCAN single point, 5 runs (spin-polarised): from 25 s (8 atoms, 1,024 k-points) to 76 s (16 atoms, 216 k-points, light settings) on 16 vCPUs (AMD EPYC), summing to 3.6 min.", "r²SCAN relaxation, 5 runs (8 atoms, spin-polarised): from 20 s (960 k-points, 4 steps) to 39 s (1,024 k-points, 4 steps) on 16 vCPUs (AMD EPYC), summing to 2.4 min.", "r²SCAN single point with band energies (8 atoms, 1,024 k-points, bands at 222 k-points, spin-polarised): 35 s on 16 vCPUs (AMD EPYC).", "r²SCAN single point with density of states (8 atoms, 225 k-points, 1,800-point k-mesh for the density of states, spin-polarised): 17 s on 16 vCPUs (AMD EPYC).", "r²SCAN+SOC single point with density of states (8 atoms, 225 k-points, 1,800-point k-mesh for the density of states): 42 s on 16 vCPUs (AMD EPYC).", "Together these used 2.4 vCPU-hours."]}}